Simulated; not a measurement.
{"formula": "Rb3PrSm2Te6", "space_group": "C2/m", "property": "effective masses", "method": {"name": "r²SCAN+rVV10 without spin–orbit coupling or phonons, as the bare bands' conductivity masses, averaged over each edge's carriers at 300 K", "program": "Our DFT code and BoltzTraP2 26.3.1", "known_error": "We have no test with 4f electrons in the core, and in our tests against HSE06 with spin–orbit coupling, r²SCAN's mean masses were 8% off for the electrons of 12 semiconductors and 13% off for the holes of nine, which were mostly too light."}, "notes": ["A carrier's mass is the harmonic mean over directions.", "The distance to the next band is the least at one k-point, among the states within 0.1 eV of the edge.", "Spin–orbit coupling on its heavy atoms can change the masses markedly.", "Real 4f levels, which are left out, can lie within the gap, and then take the place of a band edge.", "Coordinates of k are in the reciprocal axes of the conventional cell.", "The remaining notes are on the crystal's structure and ground state.", "Pr and Sm are calculated as trivalent, with their 4f electrons held in the core, so those moments and levels are left out. Their PAW files are pslibrary's, regenerated with an added f projector that was set by agreement with VASP.", "Sm's empty 4f level may really lie below the conduction band, and narrow the gap.", "The ground state leaves out spin–orbit coupling, which may narrow its gap.", "The gap in r²SCAN+rVV10 is typically 20 to 30% too narrow, by our tests."], "structure": {"cell": {"a": 7.94, "b": 13.752, "c": 8.852, "beta": 107.4}, "sites": [["Rb", "2a", 0, 0, 0], ["Rb", "4g", 0, 0.3349, 0], ["Pr", "2d", 0, 0.5, 0.5], ["Sm", "4h", 0, 0.1669, 0.5], ["Te", "4i", 0.2306, 0, 0.7065], ["Te", "8j", 0.2382, 0.331, 0.7072]], "relaxed_in": "r²SCAN+rVV10", "starting_structure": "a calculated one from the Alexandria database"}, "values": {"electron_mass_mₑ": 0.49, "electron_masses_by_direction_mₑ": {"along b": 0.42, "along a": 0.42, "normal to the ab plane": 0.72}, "electron_density_of_states_mass_mₑ": 1.3, "effective_density_of_conduction_states_at_300_K_per_cm3": 3.8e+19, "conduction_bottom_at": "zone-boundary point k = (0, 1, 0)", "distance_to_the_next_conduction_band_eV": 0.21, "hole_mass_mₑ": 0.54, "hole_masses_by_direction_mₑ": {"along b": 0.39, "along a": 0.39, "normal to the ab plane": 2.3}, "hole_density_of_states_mass_mₑ": 1.1, "effective_density_of_valence_states_at_300_K_per_cm3": 2.7e+19, "valence_top_at": "Γ", "distance_to_the_next_valence_band_eV": 0.0}, "ground_state": {"method": "r²SCAN+rVV10", "program": "our DFT code", "energy_above_hull_meV_per_atom": 1, "magnetic_order_without_4f_moments": "none"}, "notes_on_the_results": {"notes": ["Two bands meet at the valence top, to within 5 meV."]}, "run_times": {"this_property": ["Our DFT code, r²SCAN+rVV10 single point with band energies, 6 runs (12 atoms, 3×3×3 k-mesh): from 24 s (bands at 38 k-points) to 51 s (bands at 259 k-points) on 16 vCPUs (Intel Xeon), summing to 3.7 min.", "BoltzTraP2, band interpolation and Boltzmann transport (12 atoms, 6 bands, 778 irreducible k-points): 22 s on 4 vCPUs (AMD EPYC).", "Together these used 61 vCPU-minutes."]}}